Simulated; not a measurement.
{"formula": "CuMn2GeS4", "space_group": "I-42m", "property": "plasma frequency and Fermi velocity", "method": {"name": "r²SCAN", "program": "The DFT code and BoltzTraP2 26.3.1", "known_error": "In our tests on 28 metals, its plasma frequencies missed the measured ones by 13% in the median and were mostly too high, most of all in the magnets Fe and FeSn, at 1.7 and 2.6 times the measured."}, "notes": ["BoltzTraP2 interpolated the bands from 301 irreducible k-points. The sums over the Fermi surface are at 300 K, without spin–orbit coupling. The plasma frequency is Drude's, unscreened. All electrons are taken to have one mean free path λ, which isn't calculated. Correlations that make electrons heavier are left out.", "These are the figures of the magnetic order that is given, and can change much with that order.", "The remaining notes are on the crystal's structure and ground state.", "r²SCAN can give a metal moments that are too large, or that the real one lacks, and can choose the wrong order."], "caution": "Some of these results are doubtful; see the notes after them.", "values": {"plasma_frequency_eV": 0.46, "rms_fermi_velocity_1e5_m_per_s": 2.08, "resistivity_times_mean_free_path_1e-16_ohm_m2": 559, "lowest_plasma_frequency_eV": 0.43, "highest_plasma_frequency_eV": 0.47, "resistivity_times_mean_free_path_along_best_axis_1e-16_ohm_m2": 557, "resistivity_times_mean_free_path_along_worst_axis_1e-16_ohm_m2": 562, "spin_polarisation_of_current_percent": 44}, "structure": {"cell": {"a": 5.459, "c": 11.101}, "sites": [["Cu", "2a", 0, 0, 0], ["Mn", "4d", 0, 0.5, 0.25], ["Ge", "2b", 0, 0, 0.5], ["S", "8i", 0.2435, 0.2435, 0.1219]], "relaxed_in": "r²SCAN", "starting_structure": "a calculated one from the Open Quantum Materials Database"}, "ground_state": {"method": "r²SCAN", "program": "dft", "energy_above_hull_meV_per_atom": 105, "magnetic_order": "ferromagnetic", "kind_of_order_is_decided_in_this_method": false}, "notes_on_the_results": {"notes": ["The plasma frequency is 0.47 eV in the ab plane and 0.43 along c, with a root mean square of 0.46.", "The resistivity times λ is 557 × 10⁻¹⁶ Ω m² in the ab plane and 562 along c, with a harmonic mean of 559.", "The mean plasma frequency is 0.39 eV for the majority spin and 0.24 eV for the minority spin, which add in squares. In these sums the two spins have 0.01 and 0.02 states per eV and atom, with root-mean-square velocities of 2.99 and 1.37 × 10⁵ m/s. With one relaxation time, the current's spin polarisation is 44%, in favour of the majority spin.", "In this method it has few carriers, whose number rests on a slight overlap of the bands, so these figures are only rough.", "The remaining notes are on the crystal's structure and ground state.", "The magnetic order is undecided, since the lowest states are too close to rank with confidence.", "The ground state's bands, in r²SCAN, touch or overlap only slightly, and that functional can close a real gap."]}, "run_times": {"this_property": ["r²SCAN single point with band energies, 5 runs (8 atoms, 600 k-points, spin-polarised): from 15 s (bands at 50 k-points) to 39 s (bands at 320 k-points) on 16 vCPUs (AMD EPYC), summing to 2.3 min.", "BoltzTraP2, band interpolation and Boltzmann transport, 3 runs (8 atoms, 5 bands): from 2 s (50 irreducible k-points) to 3 s (301 irreducible k-points) on 4 vCPUs (AMD EPYC), summing to 8 s.", "Together these used 38 vCPU-minutes."]}}